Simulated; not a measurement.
{"formula": "Cr5Si3", "space_group": "I4/mcm", "property": "dilute substitutional solute", "of": {"solute": "Ga"}, "method": {"name": "r²SCAN supercell, relaxed in a fixed cell and corrected for its strain", "program": "dft", "known_error": "In pure non-magnetic metals, plain r²SCAN missed 22 measured heats of solution by 0.13 eV on average and up to 0.5, 32 changes of volume by 0.6 Å³ and up to 3.8, with transition metals' the worst, and 18 bindings with a vacancy by 0.07 eV and up to 0.2, and all three heats at saturation were 0.3 to 0.7 eV too high; no compound was checked; no magnet was checked in this functional."}, "notes": ["One atom of Ga took the place of one of Si or Cr in an antiferromagnetic supercell of 64 atoms that repeats every 9.3 Å, and the atoms were relaxed in the fixed cell. Each of five unlike sites was calculated.", "An element's sites are numbered in the order in which the structure lists them.", "The remaining notes are on the crystal's structure and ground state.", "A real form can lie above another if it is made at high pressure or temperature. DFT can also misrank two forms, as r²SCAN puts rutile above anatase, and hcp Co above bcc.", "r²SCAN puts the magnetic metals Cr, Fe and Co too low in energy beside many of their compounds, so one that has been made can seem unstable, most of all where that element is among its competing phases.", "r²SCAN can give a metal moments that are too large, or that the real one lacks, and can choose the wrong order."], "caution": "The crystal's structure or ground state is in some doubt; see the notes after the results.", "values": {"heat_of_solution_from_its_element_eV": null, "heat_of_solution_at_saturation_eV": null, "change_of_volume_Å3_per_solute_atom": null}, "structure": {"cell": {"a": 9.172, "c": 4.637}, "sites": [["Cr", "4b", 0, 0.5, 0.25], ["Cr", "16k", 0.078, 0.2262, 0], ["Si", "4a", 0, 0, 0.25], ["Si", "8h", 0.1647, 0.6647, 0]], "relaxed_in": "r²SCAN", "starting_structure": "a measured one from the Crystallography Open Database"}, "ground_state": {"method": "r²SCAN", "program": "dft", "energy_above_hull_meV_per_atom": 26, "magnetic_order": "antiferromagnetic"}, "notes_on_the_results": {"notes": ["With the Ga on Cr2, a check fails. It changes the moments of atoms over 5.1 Å away by up to 0.4 μB, so the supercell has left the crystal's magnetic state. So the numbers below are only as calculated, and none counts as a value.", "Its heat of solution on Si1 is 0.32 eV, counted from α-Ga (space group Cmce). That is for the growth of the host that favours the solute most, with a chemical potential, counted from the element at 0 K, of −0.35 eV for Si, in equilibrium with solid Cr₃Si from the Materials Project and solid CrSi₂ from the Materials Project. The heat would be 0.38 eV on Si2, 0.57 eV on Cr1, 1.25 eV on Cr2 and 1.27 eV on Cr2, in the growth that favours each. At saturation the heat on Si1 is 0.47 eV, with chemical potentials, counted from the elements at 0 K, of −0.16 eV for Ga and −0.35 eV for Si, in equilibrium with solid Cr₃Si from the Materials Project, solid CrSi₂ from the Materials Project and solid CrGa (structure by analogy). That heat depends on how stable solid CrGa really is, for which only a predicted structure was used. The higher the heat at saturation, the less dissolves.", "With the Ga on Si1, relaxing moves the nearest atoms: 2 Si by 0.02 Å outwards; 8 Cr by 0.05 Å outwards on average. The Ga stays on the site, and as nearest neighbours has 2 Si at 2.34 Å and 8 Cr at 2.53 Å. By the cell's stress and the host's bulk modulus, each atom of Ga would swell the crystal by 5.4 Å³, or 45% of a mean atom's volume. For the fixed cell's strain, 0.01 eV has been taken off its energy there. The Ga has next to no moment.", "On Si2 the Ga would change the volume by +5.3 Å³, and has 10 Cr at 2.48 to 2.67 Å. On Cr1 it would change the volume by +6.2 Å³, and has 6 Cr at 2.38 to 2.82 Å and 4 Si at 2.50 Å. On Cr2 it would change the volume by +4.4 Å³, and has 6 Si at 2.42 to 2.71 Å and 5 Cr at 2.50 to 2.71 Å.", "No site between the atoms was calculated. Each cell was relaxed again after the Ga had been pushed 0.3 Å off its place, so that no symmetry could hold it. That gained no more than 0.02 eV. A lower form may still have been missed. Zero-point motion and the entropy of vibrations are left out.", "The remaining notes are on the crystal's structure and ground state.", "The crystal lies 26 meV per atom above another structure of this formula, one built by analogy with a form of Mn₅Si₃, in space group P6_3/mcm.", "In its magnetic order, a distortion strains the crystal by up to 0.6% and shifts atoms by up to 0.04 Å, which is averaged out in the structure that is given."]}, "run_times": {"this_property": ["Choice of a supercell: 3 s on 16 vCPUs (AMD EPYC).", "r²SCAN single point (16 atoms, 960 k-points, spin-polarised): 3.1 min on 16 vCPUs (AMD EPYC).", "r²SCAN single point, 7 runs (spin-polarised): from 99 s (16 atoms, 960 k-points) to 8.7 min (64 atoms, 240 k-points) on 16 vCPUs (AMD EPYC), summing to 42 min.", "r²SCAN relaxation in a fixed cell, 15 runs (64 atoms, 3×3×3 k-mesh, spin-polarised): from 1.9 min (5 steps) to 5.1 min (7 steps) on 16 vCPUs (AMD EPYC), summing to 46 min.", "Together these used 24 vCPU-hours.", "Its runs, timed or not, include those on the perfect crystal, but not any shared ones behind its elements' energies and its competing phases."]}}